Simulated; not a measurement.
{"formula": "Cu2C5NH4SCl", "space_group": "Pc", "property": "surface energy and band edges", "of": {"face": "(1 0 2)", "terminations": ["H, with CuCH at 0.16 Å beneath it as cut", "Cu, with CH2SCl at 2.10 Å beneath it as cut"]}, "method": {"name": "r²SCAN on a slab", "program": "dft"}, "notes": ["The cut breaks 3.6 Cu–Cl (2.25 to 2.68 Å) and 1.8 Cu–S (2.19 Å) bonds per nm², for the two new faces together.", "The slab's two sides differ, so its energy and stress are their means, and any pair of numbers is in the order of the terminations.", "The slab is bare and stoichiometric. A learned potential (PET-OMat) chose its cut.", "The remaining notes are on the crystal's structure and ground state.", "r²SCAN binds monovalent Cu in halides too weakly against divalent Cu and the metal, by 0.3 to 0.5 eV for each Cu atom in our tests against measurement. So it makes the real CuCl, CuBr and CuI unstable, and halides with less Cu too stable.", "r²SCAN puts Cu's and Ag's filled d levels too high, so such a compound's gap is typically 0.6 to 1.1 eV too narrow, and can close."], "caution": "Some of these results are doubtful; see the notes after them.", "structure": {"cell": {"a": 3.882, "b": 7.864, "c": 11.383, "beta": 93.38}, "sites": [["N", "2a", 0, 0.2399, 0], ["H", "2a", 0.1807, 0.3729, 0.3918], ["H", "2a", 0.217, 0.3178, 0.8479], ["H", "2a", 0.7166, 0.4919, 0.2127], ["H", "2a", 0.7776, 0.1915, 0.1576], ["Cu", "2a", 0.0265, 0.0065, 0.468], ["Cu", "2a", 0.4407, 0.1248, 0.6734], ["C", "2a", 0.0864, 0.466, 0.4523], ["C", "2a", 0.1075, 0.3621, 0.9281], ["C", "2a", 0.83, 0.4592, 0.131], ["C", "2a", 0.8628, 0.2908, 0.1001], ["C", "2a", 0.9465, 0.4146, 0.5568], ["S", "2a", 0.9274, 0.199, 0.6001], ["Cl", "2a", 0.4499, 0.0492, 0.3305]], "relaxed_in": "r²SCAN", "starting_structure": "a measured one from the Crystallography Open Database", "slab": {"atoms": 168, "thickness_A": 18.7, "surface_cell": {"a": 7.86, "b": 14.15, "gamma": 90.0}}}, "values": {"mean_surface_energy_J_per_m2": null, "ionisation_energy_eV": null, "electron_affinity_eV": null}, "ground_state": {"method": "r²SCAN", "program": "dft", "energy_above_hull_meV_per_atom": 238, "magnetic_order": "none"}, "notes_on_the_results": {"notes": ["As cut, the slab has an electric field inside, from a polar cut or from charge that passes between its sides, and it wasn't relaxed. Another termination of this face needn't have one. Such a field tilts a slab's levels, and makes its energy depend on its thickness. So its figures are unreliable, and none is given as a value."], "on_the_method": {"known_error": "None applies, since it gives no value."}}, "run_times": {"this_property": ["The learned potential PET-OMat, first guess at the structure, which DFT may not use (28 atoms): 10 s on 4 vCPUs (Intel Xeon).", "The learned potential PET-OMat, screening and relaxations of candidate slabs, 6 runs (at most 128 atoms): from 2.2 min (1 face) to 16 min (14 faces) on 16 vCPUs (AMD EPYC), summing to 34 min.", "r²SCAN single point, 20 runs: from 21 s (56 atoms, 3×3×3 k-mesh) to 11 min (140 atoms, 35 k-points, cell with vacuum) on 16 vCPUs, summing to 54 min.", "r²SCAN single point, 5 runs (28 atoms): from 23 s (42 k-points) to 38 s (48 k-points) on 4 vCPUs (Intel Xeon), summing to 2.4 min.", "r²SCAN relaxation in a fixed cell, 2 runs (10 k-points, cell with vacuum): 48 s (84 atoms, 14 steps) and 66 s (56 atoms, 10 steps) on 16 vCPUs.", "r²SCAN single point with band energies (84 atoms, 12 k-points, bands at 26 k-points, cell with vacuum): 62 s on 16 vCPUs (Intel Xeon).", "r²SCAN single point with band energies, 2 runs (28 atoms, bands at 1 k-point): 18 s (24 k-points) and 19 s (30 k-points) on 4 vCPUs (Intel Xeon).", "HSE06 single point with band energies (28 atoms, 24 k-points, bands at 4 k-points): 65 s on 16 vCPUs (Intel Xeon).", "HSE06 single point (56 atoms, 8 k-points, cell with vacuum): 3.0 min on 16 vCPUs (Intel Xeon).", "Together these used 26 vCPU-hours.", "These runs were for 9 cuts of its faces together."]}}